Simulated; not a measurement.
{"formula": "Rb4LiCe3Te8", "space_group": "R-3m", "property": "altermagnetism and spin splitting", "method": {"name": "r²SCAN+rVV10", "program": "dft", "known_error": "Its classing of a given order agreed with a second analysis for all 137 antiferromagnets in our tests, so it is as sure as the calculated order and structure."}, "notes": ["The values leave out spin–orbit coupling.", "The remaining notes are on the crystal's structure and ground state.", "r²SCAN leaves the 4f electron of trivalent Ce at the Fermi level, which can make an insulator a metal. A partly filled 4f shell has several states in r²SCAN, and a calculation can end in one that is up to 0.1 eV per atom above the lowest.", "r²SCAN+rVV10 can give a metal moments that are too large, or that the real one lacks, and can choose the wrong order."], "caution": "The crystal's structure or ground state is in some doubt; see the notes after the results.", "structure": {"cell": {"a": 9.16, "c": 25.056}, "sites": [["Rb", "3a", 0, 0, 0], ["Rb", "9e", 0.5, 0, 0], ["Li", "3b", 0, 0, 0.5], ["Ce", "9d", 0.5, 0, 0.5], ["Te", "6c", 0, 0, 0.2355], ["Te", "18h", 0.1647, 0.8353, 0.1004]], "relaxed_in": "r²SCAN+rVV10", "starting_structure": "a calculated one from the Alexandria database"}, "values": {"is_altermagnet": false, "largest_spin_moment_within_a_sphere_μB": 0.66}, "ground_state": {"method": "r²SCAN+rVV10", "program": "dft", "energy_above_hull_meV_per_atom": 75, "magnetic_order": "antiferromagnetic"}, "notes_on_the_results": {"notes": ["In the calculated order, spins are opposed in all of the Ce–Ce pairs at 4.58 Å. The real crystal's pattern can be another.", "It isn't an altermagnet, since a translation takes one spin's atoms to the other's, which makes the two spins' bands the same at every k-point. None of the orders that were searched is one.", "The remaining notes are on the crystal's structure and ground state.", "In its magnetic order, a distortion shifts atoms by up to 0.03 Å, which is averaged out in the structure that is given.", "The ground state's Fermi level lies less than 0.1 eV below a gap of about 0.3 eV, with 2 holes between them for every 32 atoms."]}}